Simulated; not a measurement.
{"formula": "AgF", "space_group": "Fm-3m", "property": "Seebeck coefficient against doping and temperature", "of": {"carriers": "holes"}, "method": {"name": "Boltzmann equation at a constant relaxation time, on r²SCAN's bands with spin–orbit coupling", "program": "The DFT code and BoltzTraP2 26.3.1", "known_error": "In our tests on six undoped semimetals at 300 K, it had the wrong sign in four, and missed the measured coefficients by 9 to 177 μV/K. In later tests with the DFT code on ScAs and WSi₂, whose bands overlap by over 1 eV, it had the right signs, and missed their small coefficients by up to 7 μV/K. In our tests on 18 doped crystals with gaps under 1 eV in r²SCAN, it missed 76 measured coefficients by 24 μV/K in the median, and nine in ten by under 100."}, "notes": ["BoltzTraP2 interpolated the bands from 259 k-points that symmetry leaves distinct, and misses further points near the edges by about 1 meV.", "Each mass is that of one parabolic band with as many holes and the same conductivity or Seebeck coefficient. Those are of the holes alone, and count the undoped crystal's own among them.", "While one sign of carrier conducts, the coefficient depends on how the relaxation time changes with energy, and not on its length. The second set of values has scattering in proportion to the density of states, which in doped crystals missed measurements by more, nearly always falling short, and sometimes had the wrong sign. Among undoped semimetals it had the measured sign in CoSi, NbP, NbAs, TaAs and ScAs, but on r²SCAN's bands not in Fe₂VAl.", "Doping only moves the Fermi level in the static crystal's bands, which is crude at 10²¹ per cm³. Phonon drag and polarons are left out, and whether the crystal can be so doped or so heated isn't calculated.", "The remaining notes are on the crystal's structure and ground state.", "A real form can lie above another if it is made at high pressure or temperature. DFT can also misrank two forms, as r²SCAN puts rutile above anatase, and hcp Co above bcc.", "r²SCAN puts Cu's and Ag's filled d levels too high, so such a compound's gap is typically 1 to 2 eV too narrow, and can close."], "caution": "Some of these results are doubtful; see the notes after them.", "structure": {"cell": {"a": 4.921}, "sites": [["Ag", "4a", 0, 0, 0], ["F", "4b", 0.5, 0.5, 0.5]], "relaxed_in": "r²SCAN", "starting_structure": "a measured one from the Crystallography Open Database"}, "values": {"net_doping_per_cm3": [1e+18, 1e+19, 1e+20, 1e+21], "seebeck_coefficient_microvolt_per_K": {"300 K": [39, 46, 108, 202], "600 K": [22, 25, 59, 197], "900 K": [11, 13, 33, 162]}, "seebeck_coefficient_with_scattering_by_density_of_states_microvolt_per_K": {"300 K": [-49, -51, -60, -110], "600 K": [-55, -56, -61, -91], "900 K": [-58, -58, -62, -85]}, "conductivity_over_relaxation_time_1e18_per_ohm_m_s": {"300 K": [6.5, 6.5, 7.0, 19], "600 K": [13, 13, 13, 21], "900 K": [20, 20, 20, 25]}, "undoped_seebeck_coefficient_microvolt_per_K": {"300 K": 38, "600 K": 21, "900 K": 10}, "undoped_seebeck_coefficient_with_scattering_by_density_of_states_microvolt_per_K": {"300 K": -49, "600 K": -55, "900 K": -58}, "undoped_conductivity_over_relaxation_time_1e18_per_ohm_m_s": {"300 K": 6.5, "600 K": 13, "900 K": 20}, "undoped_carriers_of_each_sign_per_cm3": {"300 K": 7.7e+19, "600 K": 1.6e+20, "900 K": 2.5e+20}, "fermi_level_below_the_valence_band_top_eV": {"300 K": [-0.08, -0.08, -0.06, -0.01], "600 K": [-0.17, -0.17, -0.15, -0.07], "900 K": [-0.26, -0.25, -0.23, -0.14]}, "conductivity_mass_in_electron_masses": {"300 K": [1.8, 1.8, 1.8, 1.8], "600 K": [1.9, 1.9, 1.9, 1.9], "900 K": [2.0, 2.0, 2.0, 2.0]}, "seebeck_mass_in_electron_masses": {"300 K": [15, 15, 15, 14], "600 K": [11, 11, 11, 11], "900 K": [9.7, 9.7, 9.7, 9.5]}, "highest_power_factor_over_relaxation_time_1e10_W_per_m_K2_s": {"300 K": 77, "600 K": 82, "900 K": 66}, "doping_at_that_power_factor_per_cm3": {"300 K": 1e+21, "600 K": 1e+21, "900 K": 1e+21}, "seebeck_coefficient_at_that_power_factor_microvolt_per_K": {"300 K": 202, "600 K": 197, "900 K": 162}, "overlap_of_these_bands_eV": 0.07}, "ground_state": {"method": "r²SCAN", "program": "dft", "energy_above_hull_meV_per_atom": 20, "magnetic_order": "none"}, "notes_on_the_results": {"notes": ["The undoped crystal's own electrons and holes change the coefficient by 10 μV/K or more up to 10²¹ per cm³ at 300 K, up to 10²¹ at 600 K and up to 10²¹ at 900 K, and the second set's often at heavier doping and lower temperature too. Those values hang on the overlap, and on giving electrons and holes the same relaxation time. r²SCAN can close a real gap. HSE06 gives these bands a gap of 1.31 eV.", "The bands have an overlap of 0.07 eV, against a gap or overlap of under 0.05 eV without spin–orbit coupling. A narrow gap or an overlap can change much with the method, and these results with it.", "Within 0.3 eV of their top, the valence bands have maxima at L (one valley) and at L (4 valleys, 0.01 eV lower). Valleys with a barrier of under 15 meV between them count as one.", "If the real crystal has a gap, even HSE06 may leave it too narrow or closed, since the structure was relaxed without one, which can move the bonds that set it.", "The undoped values hang on the overlap, and the coefficient above all on the assumption that electrons and holes have the same relaxation time. At 300, 600 and 900 K the two sets disagree even in its sign, so the bands alone don't settle it.", "The highest power factor is sought among the dopings of 10¹⁷ to 10²¹ per cm³ that give the coefficient the carriers' own sign, and leave the Fermi level within 0.5 eV of the overlap. At 300, 600 and 900 K it is still rising at one of those limits.", "The remaining notes are on the crystal's structure and ground state.", "The crystal lies 20 meV per atom above another structure of this formula, one from our own calculations in space group P6_3/mmc."]}, "run_times": {"this_property": ["r²SCAN+SOC single point with band energies, 3 runs (2 atoms, 12×12×12 k-mesh): from 7 s (bands at 56 k-points) to 10 s (bands at 184 k-points) on 4 vCPUs (AMD EPYC), summing to 24 s.", "BoltzTraP2, band interpolation and Boltzmann transport (2 atoms, 4 bands, 259 irreducible k-points): 8 s on 4 vCPUs (AMD EPYC).", "BoltzTraP2, band interpolation and search for valleys (2 atoms, 4 bands, 259 irreducible k-points): 5 s on 4 vCPUs (AMD EPYC).", "Together these used 2.5 vCPU-minutes."]}}